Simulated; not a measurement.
{"series": "Core levels after adsorption of compounds of Ru on amorphous HfO₂ with 6.7 F per nm²", "what_changes": "the ligands", "about": "These values are gathered from the members' own records, and the series may have further members that aren't given here. A pair of members is compared in the methods that have both. The methods disagree on it if two put it in opposite orders, each by more than any stated margin, and it's otherwise too close to tell if one is within that margin. Signs are counted likewise. A percentage is null where the mean size is within the margin. Agreement between methods doesn't show that they're right.", "quantities": [{"quantity": "Ru 3d5/2 binding energy from the clean face's vacuum level, in eV", "methods_and_checks": ["Plane-wave PAW DFT in VASP 6.6.1, as the difference of total energies with and without a core hole, corrected on a surface for the hole's periodic images. Each functional takes the same structure, which r²SCAN+rVV10 in our DFT code relaxed, mostly from a learned potential's proposal. Each element's binding energies are tied to one measured line, so the functionals' agreement on their size shows little, and it's their changes between members that test them. The runs have a frozen core, and on our test molecules r²SCAN's 2p shifts of Al, Si, P and S were on average 6 to 7% larger than all-electron PySCF's, by up to 0.6 eV, and some metals' were off by as large a share or more. A small shift whose initial- and final-state parts nearly cancel can be off by a larger one. A member with unlike atoms of an element gives the sort that its note names. Unless the quantity names an element, that atom can be of another element from one member to the next, as the one that binds comes first. Outside metals each face has its own zero, its vacuum level, so a change of binding energy between faces includes that of their potentials, and spectra wouldn't show it as it stands. Members can differ in their site and coverage, and their own records have the known errors."], "members": [{"member": "RuCp2", "note": "3d5/2 of Ru in RuCp2, bonded to 10 C, and to Hf of the surface; its sort is unchecked against measurements", "r²SCAN": 286.3, "HSE06": 286.3, "PBEsol": 286.17}, {"member": "Ru(EtCp)2", "note": "3d5/2 of Ru in Ru(EtCp)2, bonded to 10 C; its sort is unchecked against measurements", "r²SCAN": 285.7, "HSE06": 285.7, "PBEsol": 285.56}], "agreement": {"margin": 0.1, "all methods": {"on_each_member's_sign": {"agree": 2, "disagree": 0}, "on_each_pair's_order": {"agree": 1, "disagree": 0}}, "HSE06 against r²SCAN": {"on_each_member's_sign": {"agree": 2, "disagree": 0}, "on_each_pair's_order": {"agree": 1, "disagree": 0}, "mean_difference": 0.0, "mean_absolute_difference_as_percent_of_the_mean_size": 0.0, "mean_absolute_difference_in_changes_between_members_as_percent_of_their_mean_size": 0.0}, "PBEsol against r²SCAN": {"on_each_member's_sign": {"agree": 2, "disagree": 0}, "on_each_pair's_order": {"agree": 1, "disagree": 0}, "mean_difference": -0.135, "mean_absolute_difference_as_percent_of_the_mean_size": 0.0, "mean_absolute_difference_in_changes_between_members_as_percent_of_their_mean_size": 1.7}}}, {"quantity": "shift of the named atom's line from the free molecule's, in eV", "methods_and_checks": ["Plane-wave PAW DFT in VASP 6.6.1, as the difference of total energies with and without a core hole, corrected on a surface for the hole's periodic images. Each functional takes the same structure, which r²SCAN+rVV10 in our DFT code relaxed, mostly from a learned potential's proposal. Each element's binding energies are tied to one measured line, so the functionals' agreement on their size shows little, and it's their changes between members that test them. The runs have a frozen core, and on our test molecules r²SCAN's 2p shifts of Al, Si, P and S were on average 6 to 7% larger than all-electron PySCF's, by up to 0.6 eV, and some metals' were off by as large a share or more. A small shift whose initial- and final-state parts nearly cancel can be off by a larger one. A member with unlike atoms of an element gives the sort that its note names. Unless the quantity names an element, that atom can be of another element from one member to the next, as the one that binds comes first. Outside metals each face has its own zero, its vacuum level, so a change of binding energy between faces includes that of their potentials, and spectra wouldn't show it as it stands. Members can differ in their site and coverage, and their own records have the known errors."], "members": [{"member": "RuCp2", "note": "3d5/2 of Ru in RuCp2, bonded to 10 C, and to Hf of the surface; counted from free RuCp2's Ru bonded to 10 C; its sort is unchecked against measurements", "r²SCAN": 0.53, "HSE06": 0.53, "PBEsol": 0.45}, {"member": "Ru(EtCp)2", "note": "3d5/2 of Ru in Ru(EtCp)2, bonded to 10 C; counted from free Ru(EtCp)2's Ru bonded to 10 C; its sort is unchecked against measurements", "r²SCAN": 0.21, "HSE06": 0.22, "PBEsol": 0.14}], "agreement": {"margin": 0.1, "all methods": {"on_each_member's_sign": {"agree": 2, "disagree": 0}, "on_each_pair's_order": {"agree": 1, "disagree": 0}}, "HSE06 against r²SCAN": {"on_each_member's_sign": {"agree": 2, "disagree": 0}, "on_each_pair's_order": {"agree": 1, "disagree": 0}, "mean_difference": 0.005, "mean_absolute_difference_as_percent_of_the_mean_size": 1.4, "mean_absolute_difference_in_changes_between_members_as_percent_of_their_mean_size": 3.1}, "PBEsol against r²SCAN": {"on_each_member's_sign": {"agree": 2, "disagree": 0}, "on_each_pair's_order": {"agree": 1, "disagree": 0}, "mean_difference": -0.075, "mean_absolute_difference_as_percent_of_the_mean_size": 20.3, "mean_absolute_difference_in_changes_between_members_as_percent_of_their_mean_size": 3.1}}}, {"quantity": "C 1s binding energy from the clean face's vacuum level, in eV", "methods_and_checks": ["Plane-wave PAW DFT in VASP 6.6.1, as the difference of total energies with and without a core hole, corrected on a surface for the hole's periodic images. Each functional takes the same structure, which r²SCAN+rVV10 in our DFT code relaxed, mostly from a learned potential's proposal. Each element's binding energies are tied to one measured line, so the functionals' agreement on their size shows little, and it's their changes between members that test them. The runs have a frozen core, and on our test molecules r²SCAN's 2p shifts of Al, Si, P and S were on average 6 to 7% larger than all-electron PySCF's, by up to 0.6 eV, and some metals' were off by as large a share or more. A small shift whose initial- and final-state parts nearly cancel can be off by a larger one. A member with unlike atoms of an element gives the sort that its note names. Unless the quantity names an element, that atom can be of another element from one member to the next, as the one that binds comes first. Outside metals each face has its own zero, its vacuum level, so a change of binding energy between faces includes that of their potentials, and spectra wouldn't show it as it stands. Members can differ in their site and coverage, and their own records have the known errors."], "members": [{"member": "RuCp2", "note": "1s of C in RuCp2, bonded to H, 2 C and Ru; its sort is unchecked against measurements", "r²SCAN": 290.53, "HSE06": 290.61, "PBEsol": 290.58}, {"member": "Ru(EtCp)2", "note": "1s of C in Ru(EtCp)2, bonded to H, 2 C and Ru, and to Hf of the surface; its sort is unchecked against measurements", "r²SCAN": 290.15, "HSE06": 290.24, "PBEsol": 290.2}], "agreement": {"margin": 0.1, "all methods": {"on_each_member's_sign": {"agree": 2, "disagree": 0}, "on_each_pair's_order": {"agree": 1, "disagree": 0}}, "HSE06 against r²SCAN": {"on_each_member's_sign": {"agree": 2, "disagree": 0}, "on_each_pair's_order": {"agree": 1, "disagree": 0}, "mean_difference": 0.085, "mean_absolute_difference_as_percent_of_the_mean_size": 0.0, "mean_absolute_difference_in_changes_between_members_as_percent_of_their_mean_size": 2.6}, "PBEsol against r²SCAN": {"on_each_member's_sign": {"agree": 2, "disagree": 0}, "on_each_pair's_order": {"agree": 1, "disagree": 0}, "mean_difference": 0.05, "mean_absolute_difference_as_percent_of_the_mean_size": 0.0, "mean_absolute_difference_in_changes_between_members_as_percent_of_their_mean_size": 0.0}}}, {"quantity": "shift from the substrate's own line, of a surface atom that the species has changed, in eV", "methods_and_checks": ["Plane-wave PAW DFT in VASP 6.6.1, as the difference of total energies with and without a core hole, corrected on a surface for the hole's periodic images. Each functional takes the same structure, which r²SCAN+rVV10 in our DFT code relaxed, mostly from a learned potential's proposal. Each element's binding energies are tied to one measured line, so the functionals' agreement on their size shows little, and it's their changes between members that test them. The runs have a frozen core, and on our test molecules r²SCAN's 2p shifts of Al, Si, P and S were on average 6 to 7% larger than all-electron PySCF's, by up to 0.6 eV, and some metals' were off by as large a share or more. A small shift whose initial- and final-state parts nearly cancel can be off by a larger one. A member with unlike atoms of an element gives the sort that its note names. Unless the quantity names an element, that atom can be of another element from one member to the next, as the one that binds comes first. Outside metals each face has its own zero, its vacuum level, so a change of binding energy between faces includes that of their potentials, and spectra wouldn't show it as it stands. Members can differ in their site and coverage, and their own records have the known errors."], "members": [{"member": "RuCp2", "note": "4f7/2 of surface Hf bonded to 5 O and F, and to Ru of the species; its sort is unchecked against measurements", "r²SCAN": 0.69, "HSE06": 0.74, "PBEsol": 0.64}, {"member": "Ru(EtCp)2", "note": "4f7/2 of surface Hf bonded to 5 O and F, and to C of the species; its own record has a doubt; its sort is unchecked against measurements. Its energy was slow to settle, probably as electrons drifted into a level that the hole pulls down, so every functional's value may include some or all of that transfer.", "HSE06": 0.63, "PBEsol": 0.53}]}]}